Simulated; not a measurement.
{"formula": "Ga(SO4)F", "space_group": "P-1", "property": "large polarons", "method": {"name": "r²SCAN, by Fröhlich's model and Feynman's solution of it, from the band masses, the Born charges and the vibrations at Γ", "program": "dft", "known_error": "In our tests on six simple semiconductors and halides, the electrons' coupling lay within 20% of the value that follows from measurements in five (listed by Devreese, arXiv:cond-mat/0004497) and was half of it in CuCl (whose measured phonon we took from memory), and holes, edges of d or f bands and compounds of Pb, Bi or Po weren't tested."}, "notes": ["Masses are in electron masses, at the polar phonons' energy from each band edge, and α is the Fröhlich coupling. The model leaves out short-range forces, which can trap a carrier whatever its α.", "Here k is in the reciprocal vectors of the cell that is given.", "The remaining notes are on the crystal's structure and ground state.", "The gap in r²SCAN is typically 20 to 30% too narrow, by our tests."], "caution": "Some of these results are doubtful; see the notes after them.", "structure": {"cell": {"a": 5.101, "b": 5.053, "c": 7.24, "alpha": 67.61, "beta": 68.44, "gamma": 83.83}, "sites": [["Ga", "1a", 0, 0, 0], ["Ga", "1g", 0, 0.5, 0.5], ["S", "2i", 0.3595, 0.0698, 0.2616], ["O", "2i", 0.2403, 0.2016, 0.4229], ["O", "2i", 0.2159, 0.1703, 0.1045], ["O", "2i", 0.3392, 0.8433, 0.8468], ["O", "2i", 0.3325, 0.7541, 0.369], ["F", "2i", 0.0627, 0.351, 0.7628]], "relaxed_in": "r²SCAN", "starting_structure": "a calculated one from the Open Quantum Materials Database"}, "values": {"electron_frohlich_coupling": 2.65, "electron_polaron_binding_meV": 181, "electron_polaron_mass_m_e": 1.0, "hole_frohlich_coupling": null, "hole_polaron_binding_meV": null, "hole_polaron_mass_m_e": null, "mean_longitudinal_polar_phonon_meV": 66}, "ground_state": {"method": "r²SCAN", "program": "dft", "energy_above_hull_meV_per_atom": 0, "magnetic_order": "none"}, "notes_on_the_results": {"notes": ["ε∞ is 2.62 and ε₀ is 6.61, and 1/ε∞ − 1/ε₀, as a mean over directions, is 0.230. The longitudinal polar modes that screen most lie between 32 and 155 meV. One mean stands for them only roughly.", "Electrons, at Γ: the conductivity mass is 0.59, and α uses ⟨√m⟩² = 0.59. Summed over the polar modes, α is 2.65, and with a mean phonon of 66 meV the length √(ħ/2mω) is 9.9 Å. The polaron is bound by 181 meV, and its mass is 1.0.", "Holes, at Γ: the conductivity mass is 3.3, and α uses ⟨√m⟩² = 4.0. Summed over the polar modes, α is 6.87, and with a mean phonon of 66 meV the length √(ħ/2mω) is 3.8 Å. The polaron is bound by 522 meV, and its mass is 120. With the band's anisotropy, the coupling is taken to add to the polaron's mass as α = 8.24 would in a round band. By direction and band, the masses run from about 1.9 to 13 or more, so one mass stands for them only roughly. The polaron's binding and mass are unsure, since so strongly coupled a carrier may well trap itself and hop, which a large polaron's model doesn't describe. None of these numbers for the holes counts as a value, since in r²SCAN another valley at a point near k = (0.04, 0.4, 0.69), or a flat stretch of the band, lies within 0.05 eV of their edge, and the model leaves that out."]}, "run_times": {"this_property": ["r²SCAN DFPT Γ-point phonons, permittivity and Born charges with their ground state (14 atoms, 72 k-points, further k-points of its own for the field's response): 30 s on 16 vCPUs (Intel Xeon).", "r²SCAN single point with band energies (14 atoms, 72 k-points, bands at 189 k-points): 13 s on 16 vCPUs (Intel Xeon).", "r²SCAN single point with band energies, 3 runs (14 atoms, 72 k-points): from 15 s to 17 s (both of those: bands at 45 k-points) on 4 vCPUs (Intel Xeon), summing to 48 s.", "Together these used 15 vCPU-minutes."]}}